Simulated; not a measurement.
{"formula": "NiTe2", "space_group": "P-3m1", "property": "sound speeds, the Debye temperature, and rough estimates of the thermal conductivity", "method": {"name": "Christoffel's equation for sound, starting from the crystal as relaxed in r²SCAN", "program": "dft", "run_in": "r²SCAN", "by_quantity": ["Debye temperature, longitudinal speed of sound, transverse speed of sound: r²SCAN, from the elastic constants"], "in_general": "The elastic constants, from strained cells in the ground state's own method, give the speeds and the Debye temperature. Cahill's model gives the conductivity of a glass, and Slack's formula a rough one for the crystal, with no scattering calculated and the anharmonicity guessed from Poisson's ratio. In our test on 51 measured crystals, with r²SCAN's elastic constants, Slack's was typically off by a factor of 2.6, either way. The ground state's own program gives the stresses. Our own scripts fit the elastic constants to them, and apply the published formulas.", "caveats": ["r²SCAN has no long-range dispersion forces, so any speed that rests on contacts between neutral layers, chains or molecules is unsure."]}, "notes": ["r²SCAN has no long-range dispersion forces, so any speed that rests on contacts between neutral layers, chains or molecules is unsure."], "values": {"longitudinal_sound_speed_of_a_polycrystal_in_km/s": 3.09, "shear_sound_speed_of_a_polycrystal_in_km/s": 1.65, "Debye_mean_of_the_sound_speeds_in_km/s": 1.65, "highest_sound_speed_in_any_direction_in_km/s": 4.2, "lowest_sound_speed_in_any_direction_in_km/s": 1.07, "acoustic_impedance_of_a_polycrystal_in_MRayl": 22.9, "Debye_temperature_from_the_elastic_constants_in_K": 172, "least_lattice_thermal_conductivity_at_300_K_by_Cahill's_model_in_W/(m_K)": 0.42, "lattice_thermal_conductivity_at_300_K_by_Slack's_formula_in_W/(m_K)": null}, "structure": {"cell": {"a": 3.862, "c": 5.433}, "sites": [["Ni", "1a", 0, 0, 0], ["Te", "2d", "1/3", "2/3", 0.2392]], "relaxed_in": "r²SCAN", "starting_structure": "a measured one from the Crystallography Open Database"}, "notes_on_the_results": {"notes": ["Sound, from the elastic constants by the DFT code's r²SCAN: in a polycrystal 3.09 km/s lengthwise and 1.65 in shear, from a bulk modulus of 43.7 GPa, a shear modulus of 20.3 GPa and a density of 7.43 g/cm³. Its acoustic impedance is 22.9 MRayl.", "The three waves' speeds in km/s are 4.19, 2.43 and 1.07 along a; 2.21, 1.13 and 1.13 along c. Over all directions they range from 1.07 to 4.20.", "Debye temperature: 172 K, from a mean speed of 1.65 km/s, which is over the single crystal's directions and weights the slowest waves most.", "Cahill's model gives 0.42 W/(m K) at 300 K for the conductivity that its lattice would have as a glass, which is roughly the least that it could have.", "In r²SCAN it is a metal, whose electrons carry and scatter heat, so Slack's estimate is left out."]}, "run_times": {"this_calculation": ["r²SCAN relaxation in a fixed cell for the elastic constants, 4 runs (3 atoms, 5,054 k-points, 5 steps): 45 to 72 s each on 16 vCPUs (AMD EPYC), summing to 4.0 min."]}}